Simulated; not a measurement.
{"material": "amorphous SiO₂/largely crystalline HfO₂ with an oxide layer of 75% Li and 25% Al", "family": "dipole layers between amorphous silica and largely crystalline hafnia", "design": {"dopant": "Al", "codopant": "Li", "share": 75}, "added_cations_1e14_per_cm2": {"Al": 1.81, "Li": 5.44}, "method": "Learned potentials made this structure. NEP89 quenched the two films, and PET-MAD relaxed them, and then, with every mass set to 25 u, melted the middle of the stack at 5000 K, held it at 3200 K for 4.5 ps, cooled it to 1400 K in 9 ps and then to 100 K, and relaxed it. r²SCAN at 500 eV (PAW, Γ point, dipole correction) then relaxed it for up to 12 steps, towards 0.12 eV/Å. Atoms tagged 0 stayed where the potentials put them, and those tagged 2 moved as one body. The undoped stacks' and crystalline oxides' values were calculated beforehand in the DFT code, with the same PAW files. A threshold shift is the vacuum step of a blank, which is the same stack with a layer of HfO₂, less this stack's.", "check_against_measurements": "This method missed its check: for six elements, differences between mean shifts were 0.32 V off, where 0.25 was allowed and predicting no change gives 0.44. That supports a large change's direction, and not its size. The other quantities are unchecked. Measured with Al alone, in other stacks: +40 mV for each 10¹⁴/cm² (Suarez-Segovia et al., IEEE Electron Device Letters), and +0.12 V for 0.56 nm of its oxide (Zheng et al., IEEE Transactions on Electron Devices, 2022). No measured shift was compared for Li.", "limits": "There is no silicon channel, gate metal or fixed charge, and the layer was put at the interface by hand. The potentials have no explicit long-range electrostatics. PET-MAD's energies favour large dipoles more than r²SCAN's do, so it probably exaggerates differences between layers. The slab's free faces can set its gap. The melt's height is fixed by an assumed volume for each oxide, which the added thickness mostly repeats.", "note": "This is one small glass. Its step scatters from glass to glass by 0.6 to 1.2 V, depending on the layer, so only the mean of many is a prediction. A state's shares are as the DFT code divides it among the atoms, and another division would give other shares.", "zero_of_the_shifts": "The blank only adds HfO₂ to HfO₂, which should shift nothing, yet its vacuum step lies 0.26 ± 0.05 V from that of the stack with no layer, for an unknown cause. So the zero of these shifts is unsure by about that much, and those from the blank were mostly more negative than the measured ones.", "threshold_shift_of_all_cells_V": {"mean": -0.633, "standard_error": 0.081, "cells": 126, "mean_from_the_stack_with_no_layer": -0.372}, "r2SCAN": {"vacuum_step_hafnia_less_silica_eV": 1.453, "slab_gap_eV": 2.061, "highest_filled_state_shares": {"O": 0.95, "Si": 0.0, "Hf": 0.05, "Li": 0.0, "Al": 0.0}, "lowest_empty_state_shares": {"O": 0.56, "Si": 0.4, "Hf": 0.0, "Li": 0.03, "Al": 0.0}, "threshold_shift_V": -3.097, "largest_force_left_eV_per_angstrom": 0.623, "dopants": {"Al": {"effective_coordination_number": 4.4, "oxygen_bond_angstrom": 1.809, "share_of_its_oxygens_on_Si": 0.12, "share_of_its_oxygens_on_Hf": 0.88}, "Li": {"effective_coordination_number": 2.9, "oxygen_bond_angstrom": 1.989, "share_of_its_oxygens_on_Si": 0.54, "share_of_its_oxygens_on_Hf": 0.69}}, "Si_O_Si_bridges": 42, "oxygens_on_one_Si": 11, "O_O_bonds": 0}, "structure_from_the_learned_potentials": {"cell_angstrom": [10.5, 10.5, 28.0], "elements": "O O O O O O Si Si Si O O O Si O Si Si Si Si O O O O O Si O O O Si O O Si O O O Si O O O Si O O Si O O O O O Si Si O Si O O O O O Si O O Si O Si O Si Si Si O O Si O O O O Hf Hf O Hf Hf O O Hf O O O Hf O O O O O O O Hf O Hf O O O O O Hf Hf O O O Hf Hf Hf O Hf O Hf O O O Hf O Hf O O O O O Hf O O O O O Hf O O Hf O Hf O O O Hf O O Hf Hf O Li O Li Li Li O O O Al Li O Li Al O", "tags": "11001100000011010001100001110101101101101100000100001011100001010101011112222112122221212122212121222122211211112112121221211112221211111111221211111111111111", "positions_angstrom": [[0.393, 5.657, 12.595], [5.385, 6.178, 15.163], [2.245, 6.961, 6.171], [9.739, 0.756, 5.385], [0.4, 1.148, 11.165], [6.699, 10.008, 10.568], [4.377, 3.445, 6.953], [8.325, 4.834, 6.733], [2.793, 5.748, 7.1], [3.972, 4.904, 6.32], [1.731, 2.239, 9.023], [9.006, 8.667, 5.712], [3.793, 0.9, 11.729], [3.189, 10.145, 12.516], [6.05, 4.673, 8.961], [7.672, 0.147, 11.765], [5.438, 9.182, 6.789], [8.047, 7.608, 6.51], [8.058, 1.578, 7.156], [2.771, 2.118, 11.433], [3.301, 6.391, 11.128], [2.16, 9.079, 7.922], [0.265, 2.458, 6.961], [9.608, 6.411, 8.744], [4.755, 3.789, 8.513], [6.744, 3.89, 10.197], [2.756, 8.076, 14.1], [0.136, 10.069, 11.366], [3.973, 8.956, 6.114], [8.728, 4.227, 11.829], [6.451, 1.424, 7.033], [7.753, 1.749, 11.489], [9.085, 1.475, 18.744], [10.213, 9.863, 7.592], [10.298, 4.186, 12.291], [0.746, 3.745, 10.963], [1.187, 9.284, 5.514], [5.608, 6.135, 9.59], [3.013, 3.748, 15.336], [9.506, 5.06, 7.846], [9.199, 6.507, 10.274], [5.404, 2.547, 13.758], [5.422, 9.258, 8.432], [1.712, 4.614, 7.572], [3.032, 2.526, 6.839], [6.487, 8.022, 6.383], [5.645, 2.652, 6.321], [4.044, 6.375, 9.807], [9.346, 2.083, 6.295], [3.34, 6.514, 8.412], [2.411, 8.58, 6.386], [6.914, 4.845, 7.58], [7.381, 10.208, 13.251], [8.411, 7.38, 8.118], [0.747, 9.372, 10.06], [7.918, 7.535, 14.267], [1.398, 2.295, 10.62], [0.404, 7.352, 8.515], [8.251, 6.157, 5.796], [1.647, 2.975, 7.594], [6.047, 0.08, 6.23], [2.124, 9.506, 13.566], [5.942, 1.275, 8.566], [7.396, 3.338, 11.615], [10.173, 9.781, 5.971], [5.577, 10.492, 9.489], [8.738, 3.546, 5.812], [4.228, 0.304, 10.278], [0.667, 8.96, 8.536], [6.447, 3.597, 12.93], [0.75, 9.306, 12.653], [5.026, 1.535, 12.512], [4.081, 3.45, 14.16], [2.009, 4.527, 21.083], [9.006, 4.521, 21.089], [0.257, 0.386, 20.791], [0.262, 7.111, 22.184], [7.375, 2.651, 18.531], [5.302, 9.563, 18.708], [7.26, 5.636, 20.804], [5.83, 5.295, 17.075], [7.26, 0.387, 20.798], [5.512, 5.967, 22.615], [0.242, 3.108, 20.6], [3.758, 1.858, 22.184], [8.89, 4.082, 19.002], [2.007, 0.718, 22.601], [9.67, 2.428, 16.445], [5.506, 3.155, 22.568], [2.098, 9.706, 18.937], [2.017, 8.411, 22.547], [3.776, 8.36, 20.596], [0.253, 1.859, 22.183], [3.747, 4.174, 16.768], [3.767, 7.113, 22.184], [9.074, 9.338, 18.874], [9.013, 8.408, 22.561], [7.376, 0.885, 17.139], [2.013, 5.971, 22.607], [2.001, 3.157, 22.55], [5.512, 9.772, 21.08], [0.384, 8.615, 18.452], [9.009, 0.713, 22.609], [3.762, 0.387, 20.789], [5.517, 8.409, 22.559], [8.814, 7.061, 16.087], [5.469, 0.286, 17.092], [5.512, 4.522, 21.092], [3.885, 1.464, 16.879], [3.623, 8.43, 18.537], [0.264, 10.277, 17.188], [3.771, 2.88, 18.488], [5.504, 0.712, 22.607], [0.177, 7.243, 16.954], [2.316, 4.445, 18.982], [7.256, 1.859, 22.191], [5.36, 4.446, 18.893], [9.008, 9.772, 21.082], [1.807, 0.006, 14.74], [9.015, 5.965, 22.613], [3.766, 3.108, 20.603], [1.957, 7.174, 18.773], [3.764, 5.635, 20.799], [4.352, 7.859, 15.416], [7.306, 6.571, 17.22], [1.891, 2.595, 15.553], [6.937, 3.702, 16.835], [9.0, 3.156, 22.567], [7.254, 3.106, 20.606], [2.01, 9.777, 21.076], [9.196, 5.316, 15.164], [0.259, 5.633, 20.798], [2.008, 5.688, 17.475], [1.842, 1.981, 18.275], [2.016, 0.656, 16.612], [0.439, 4.521, 17.263], [8.545, 9.259, 16.085], [3.465, 9.398, 16.683], [10.493, 3.813, 15.383], [3.998, 6.864, 17.206], [0.256, 8.358, 20.598], [7.265, 7.113, 22.19], [10.478, 2.892, 18.465], [7.266, 8.357, 20.601], [8.005, 8.084, 9.978], [10.455, 3.138, 13.468], [9.468, 6.75, 12.096], [1.692, 5.511, 11.284], [7.0, 5.849, 14.147], [5.51, 1.781, 18.691], [6.019, 1.766, 14.97], [2.053, 5.1, 15.184], [8.939, 0.013, 17.487], [1.608, 6.403, 13.884], [5.798, 9.246, 15.453], [7.631, 2.257, 15.757], [7.442, 9.19, 14.686], [9.037, 9.836, 11.301]]}, "structure_after_r2SCAN": {"cell_angstrom": [10.5, 10.5, 28.0], "elements": "O O O O O O Si Si Si O O O Si O Si Si Si Si O O O O O Si O O O Si O O Si O O O Si O O O Si O O Si O O O O O Si Si O Si O O O O O Si O O Si O Si O Si Si Si O O Si O O O O Hf Hf O Hf Hf O O Hf O O O Hf O O O O O O O Hf O Hf O O O O O Hf Hf O O O Hf Hf Hf O Hf O Hf O O O Hf O Hf O O O O O Hf O O O O O Hf O O Hf O Hf O O O Hf O O Hf Hf O Li O Li Li Li O O O Al Li O Li Al O", "tags": "11001100000011010001100001110101101101101100000100001011100001010101011112222112122221212122212121222122211211112112121221211112221211111111221211111111111111", "positions_angstrom": [[0.439, 5.814, 12.465], [5.374, 6.348, 14.952], [2.245, 6.961, 6.171], [9.739, 0.756, 5.385], [0.4, 1.163, 11.106], [6.61, 10.09, 10.605], [4.377, 3.445, 6.953], [8.325, 4.834, 6.733], [2.793, 5.748, 7.1], [3.972, 4.904, 6.32], [1.731, 2.239, 9.023], [9.006, 8.667, 5.712], [3.71, 0.995, 11.637], [3.034, 10.232, 12.334], [6.05, 4.673, 8.961], [7.678, 0.25, 11.681], [5.438, 9.182, 6.789], [8.047, 7.608, 6.51], [8.058, 1.578, 7.156], [2.719, 2.254, 11.408], [2.98, 6.671, 11.07], [2.16, 9.079, 7.922], [0.265, 2.458, 6.961], [9.608, 6.411, 8.744], [4.755, 3.789, 8.513], [6.827, 3.898, 10.13], [2.793, 8.193, 13.939], [0.103, 10.106, 11.335], [3.973, 8.956, 6.114], [8.726, 4.358, 11.825], [6.451, 1.424, 7.033], [7.85, 1.826, 11.355], [9.125, 1.718, 18.542], [10.213, 9.863, 7.592], [10.354, 4.368, 12.105], [0.597, 3.797, 10.738], [1.187, 9.284, 5.514], [5.462, 6.023, 9.734], [3.018, 3.887, 15.171], [9.506, 5.06, 7.846], [9.313, 6.51, 10.287], [5.376, 2.574, 13.655], [5.422, 9.258, 8.432], [1.712, 4.614, 7.572], [3.032, 2.526, 6.839], [6.487, 8.022, 6.383], [5.645, 2.652, 6.321], [3.915, 6.425, 9.875], [9.346, 2.083, 6.295], [3.34, 6.514, 8.412], [2.411, 8.58, 6.386], [6.914, 4.845, 7.58], [7.463, 10.411, 13.196], [8.411, 7.38, 8.118], [0.736, 9.319, 10.075], [7.99, 7.719, 14.092], [1.339, 2.381, 10.596], [0.404, 7.352, 8.515], [8.251, 6.157, 5.796], [1.647, 2.975, 7.594], [6.047, 0.08, 6.23], [2.075, 9.591, 13.477], [5.942, 1.275, 8.566], [7.468, 3.399, 11.559], [10.173, 9.781, 5.971], [5.522, 10.511, 9.48], [8.738, 3.546, 5.812], [4.145, 0.397, 10.183], [0.667, 8.96, 8.536], [6.461, 3.571, 12.838], [0.669, 9.315, 12.624], [4.981, 1.539, 12.432], [4.095, 3.532, 14.009], [2.015, 4.778, 20.878], [9.012, 4.772, 20.884], [0.263, 0.637, 20.586], [0.268, 7.362, 21.979], [7.406, 2.877, 18.34], [5.309, 9.796, 18.497], [7.266, 5.887, 20.599], [5.802, 5.472, 16.89], [7.266, 0.638, 20.593], [5.518, 6.218, 22.41], [0.248, 3.358, 20.395], [3.764, 2.109, 21.979], [8.897, 4.325, 18.771], [2.013, 0.969, 22.396], [9.628, 2.674, 16.2], [5.512, 3.406, 22.363], [2.117, 9.952, 18.691], [2.023, 8.662, 22.342], [3.782, 8.611, 20.39], [0.259, 2.11, 21.978], [3.76, 4.356, 16.584], [3.773, 7.364, 21.978], [9.084, 9.557, 18.7], [9.019, 8.659, 22.356], [7.413, 1.081, 16.957], [2.019, 6.222, 22.402], [2.007, 3.408, 22.345], [5.518, 10.023, 20.874], [0.393, 8.832, 18.282], [9.015, 0.964, 22.404], [3.768, 0.638, 20.584], [5.523, 8.66, 22.354], [8.823, 7.264, 15.985], [5.493, 0.526, 16.888], [5.518, 4.773, 20.886], [3.875, 1.666, 16.722], [3.65, 8.655, 18.346], [0.243, 10.485, 17.003], [3.771, 3.078, 18.314], [5.51, 0.963, 22.401], [0.159, 7.428, 16.812], [2.29, 4.668, 18.766], [7.262, 2.11, 21.986], [5.357, 4.668, 18.692], [9.014, 10.023, 20.876], [1.779, 0.129, 14.617], [9.021, 6.216, 22.408], [3.772, 3.359, 20.397], [1.98, 7.406, 18.562], [3.77, 5.886, 20.594], [4.374, 8.03, 15.251], [7.282, 6.753, 17.034], [1.882, 2.755, 15.403], [6.918, 3.898, 16.604], [9.006, 3.407, 22.361], [7.26, 3.356, 20.4], [2.017, 10.028, 20.87], [9.219, 5.572, 14.884], [0.265, 5.884, 20.593], [2.022, 5.916, 17.272], [1.842, 2.19, 18.105], [2.037, 0.794, 16.506], [0.46, 4.74, 17.018], [8.559, 9.388, 15.971], [3.484, 9.586, 16.478], [10.528, 4.012, 15.171], [4.04, 7.052, 17.04], [0.262, 8.609, 20.393], [7.271, 7.364, 21.985], [10.503, 3.15, 18.277], [7.272, 8.608, 20.395], [8.272, 8.06, 10.408], [10.567, 3.295, 13.265], [9.396, 6.648, 13.177], [0.824, 6.959, 10.964], [7.028, 5.956, 14.109], [5.538, 2.013, 18.468], [5.973, 1.805, 14.885], [2.111, 5.251, 14.941], [8.95, 0.23, 17.34], [2.105, 6.289, 13.323], [5.832, 9.384, 15.287], [7.662, 2.425, 15.583], [7.475, 9.348, 14.578], [9.001, 9.877, 11.177]]}, "run_times": ["melt and quench of 2 cells with the learned potential PET-MAD, 64 runs (158 atoms): 1,994 to 8,509 s each on 4 vCPUs (AMD EPYC, Intel Xeon).", "r²SCAN relaxation, 126 runs (158 atoms): 89 to 1,089 s each on 16 vCPUs (AMD EPYC, Intel Xeon).", "HSE06 single point, 4 runs (158 atoms): 384 to 628 s each on 16 vCPUs (AMD EPYC, Intel Xeon)."]}